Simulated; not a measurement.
{"formula": "Mg2PtAu", "space_group": "P4/mmm", "property": "electric field gradients and quadrupole couplings", "method": {"name": "r²SCAN", "program": "dft", "known_error": "These runs use's own PAW data, which differ from the ground state's."}, "notes": ["The gradients are for atoms at rest. Vzz is the tensor's principal value of largest size. A coupling is the size of eQVzz/h, for the isotope's tabulated quadrupole moment Q (Stone, IAEA, INDC(NDS)-0833, 2021).", "Spin–orbit coupling is left out, which can move the gradients at and beside Pt and Au. In our tests it moved some heavy elements' by next to nothing, and Bi's in Bi₂Se₃ by over half.", "We haven't compared a gradient at Pt with measurement, so the known error doesn't cover it."], "caution": "Some of these results are doubtful; see the notes after them.", "structure": {"cell": {"a": 3.095, "c": 6.876}, "sites": [["Mg", "2g", 0, 0, 0.2371], ["Pt", "1c", 0.5, 0.5, 0], ["Au", "1d", 0.5, 0.5, 0.5]], "relaxed_in": "r²SCAN", "starting_structure": "a calculated one from the Alexandria database"}, "values": {"sites": {"Mg": {"Vzz_1e21_V_per_m2": -0.07, "asymmetry": 0.52, "isotope": "25Mg", "quadrupole_coupling_size_MHz": 0.349, "highest_NQR_line_MHz": 0.1}, "Pt": {"Vzz_1e21_V_per_m2": 10.2, "asymmetry": 0.12}, "Au": {"Vzz_1e21_V_per_m2": 5.07, "asymmetry": 0.27, "Vzz_axis": "along c", "isotope": "197Au", "quadrupole_coupling_size_MHz": 67.0, "highest_NQR_line_MHz": 33.9}}}, "ground_state": {"method": "r²SCAN", "program": "dft", "energy_above_hull_meV_per_atom": 12, "magnetic_order": "none"}, "notes_on_the_results": {"notes": ["By Löwdin's projections in the DFT code, Au's d orbitals hold 9.83 electrons, and dxy + dx²−y² − (dxz + dyz)/2 − dz² is −0.01, with z along the axis of Vzz. These counts move charge from anions to cations, so they compare only between sites with like neighbours, and to about 0.03 electron. A positive imbalance makes Vzz more positive, but uneven p orbitals, which aren't counted, often outweigh it.", "The gradient at Pt is what is left of large parts that cancel.", "The gradient at Au is less sure than the known error says. Those of linear gold(I) were 11 to 38% too small, and those of square-planar gold(III) up to 1.9 mm/s off, most of all where the measured one is near zero.", "At Mg and Pt, a coarser mesh of k-points may change the gradient by up to a quarter, or by 0.04 × 10²¹ V/m² where it is small.", "The remaining notes are on the crystal's structure and ground state.", "The crystal's relaxation began in space group Pmmm with 4 atoms in the primitive cell, and ended within 0.03 Å of the higher symmetry of space group P4/mmm.", "Learned potentials relaxed some other structures of this formula and put them higher, and DFT didn't calculate them, so one may still be lower."]}, "run_times": {"this_property": ["r²SCAN single point with electric field gradients (4 atoms, 14,872 k-points): 1.9 min on 4 vCPUs (Intel Xeon).", "r²SCAN single point with electric field gradients on a coarser k-mesh as a check (4 atoms, 5,776 k-points): 30 s on 4 vCPUs (Intel Xeon).", "r²SCAN single point (4 atoms, 3,136 k-points): 32 s on 4 vCPUs (AMD EPYC).", "Together these used 12 vCPU-minutes."]}}